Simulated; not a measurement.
{"material": "amorphous SiO₂/largely crystalline HfO₂ with an oxide layer of 75% Pa and 25% Eu", "family": "dipole layers between amorphous silica and largely crystalline hafnia", "design": {"dopant": "Pa", "codopant": "Eu", "share": 25}, "added_cations_1e14_per_cm2": {"Eu": 1.81, "Pa": 5.44}, "method": "Learned potentials made this structure. NEP89 quenched the two films, and PET-MAD relaxed them, and then, with every mass set to 25 u, melted the middle of the stack at 5000 K, held it at 3200 K for 4.5 ps, cooled it to 1400 K in 9 ps and then to 100 K, and relaxed it. r²SCAN in VASP at 420 eV (PAW, Γ point, dipole correction) then relaxed it for up to 12 steps, towards 0.12 eV/Å. Atoms tagged 0 stayed where the potentials put them, and those tagged 2 moved as one body. A threshold shift is the vacuum step of a blank, which is the same stack with a layer of HfO₂, less this stack's. The learned potential is poor for open 4f shells, so it melted Y in place of Eu, and only the DFT relaxation tells the two apart. There Eu is trivalent, with its 4f electrons held in the core, so their levels are left out of the gap. Our DFT code has no PAW file of Eu, Gd or Yb with 4f in the core, so VASP calculated these cells. The undoped ones are our DFT code's.", "check_against_measurements": {"summary": "This method missed its check against measured shifts twice. At first, against the stack with no layer, only three of La, Al, Y, Mg and Sc had the right sign, where four were asked. The blank was brought in after that, and Ti, Ta, Sr and three lanthanides were tried, the last with Y standing in for them in the melt. Differences between layers were then 0.32 V off (root mean square), where 0.25 was allowed and predicting no change gives 0.44. Against the blank, ten of the 11 shifts were too negative, and two of the three measured as positive weren't reproduced. The most negative shift was about twice the largest reported for it, and for the four new elements with negative measured shifts, differences were no better than predicting none. So the check supports a large change's direction, and not its size. Most measured doses are unknown, and two values are inferred from abstracts. The other elements, and the gap, thickness and energy, are unchecked.", "properties": {"threshold shift": {"bar": "missed, with differences between layers 0.32 V off, where 0.25 was allowed and predicting no change gives 0.44, and two of three measured positive shifts not reproduced", "least_change_taken_as_resolved": "0.75 V"}}}, "limits": "There is no silicon channel, gate metal or fixed charge, and the layer was put at the interface by hand. The potentials have no explicit long-range electrostatics. PET-MAD's energies favour large dipoles more than r²SCAN's do, so it probably exaggerates differences between layers. The slab's free faces can set its gap. The melt's height is fixed by an assumed volume for each oxide, which the added thickness mostly repeats.", "zero_of_the_shifts": "The blank only adds HfO₂ to HfO₂, which should shift nothing, yet its vacuum step lies 0.26 ± 0.05 V from that of the stack with no layer, for an unknown cause. So the zero of these shifts is unsure by about that much, and those from the blank were mostly more negative than the measured ones.", "cells": 128, "threshold_shift_V": {"mean": -0.34, "standard_error": 0.055}, "added_thickness_angstrom": {"mean": 3.173, "standard_error": 0.021}, "slab_gap_r2SCAN_plus_HSE06_opening_eV": {"mean": 4.254, "standard_error": 0.058}, "energy_per_cation_from_crystalline_oxide_eV": {"mean": 0.062, "standard_error": 0.031}, "single_cells_shifts_V": [-0.65, -0.7, 0.1, -0.75, -0.93, 0.53, 0.77, -0.51, -0.61, -0.7, -1.43, -1.14, -1.29, -0.74, 0.21, -0.67, -0.75, -0.89, 0.67, -1.21, -1.49, 0.05, 0.02, -1.11, -0.63, -0.05, 0.15, -1.58, 0.11, -0.98, 0.64, -0.35, -0.87, -0.19, -0.11, 0.27, -0.77, -1.23, 0.15, -0.57, -1.45, -0.5, -0.21, 0.1, -0.14, -0.14, 0.84, -0.43, -0.5, 0.16, -1.12, -0.64, 0.09, -0.3, -0.23, -0.25, -0.47, 0.16, 0.57, 0.27, -0.14, -0.69, -0.37, 0.66, 0.25, 0.62, 0.17, -0.2, -1.25, 0.17, -0.39, -0.13, 0.43, -0.01, 0.61, -0.3, -2.49, 0.31, -0.47, -0.75, -0.81, -0.48, -0.23, -0.65, -0.44, -0.52, -1.1, 0.52, -0.01, -1.46, 0.3, 0.15, -0.01, 0.73, 0.95, -0.34, -0.42, -0.53, -0.25, -0.61, -0.62, -0.92, 0.72, -0.99, -0.11, 0.33, 0.34, -0.31, 0.55, -0.49, -0.84, -0.8, -0.37, -0.44, 0.57, -0.65, -0.77, -0.75, -1.05, -1.29, 0.14, -1.1, 0.07, -0.79, -1.12, -0.43, 0.05, 0.14], "report": "Means over 128 cells, each ± its standard error. Learned potentials melted, quenched and relaxed them, and r²SCAN relaxed their middles further.\nThreshold shift from the blank: −0.34 ± 0.05 V. Single cells scatter by 0.62 V, with quartiles of −0.75, −0.37 and +0.14 V.\nThat is a dipole of −0.12 ± 0.02 D for each added cation, counted positive where the hafnia's side is positive.\nFrom the stack with no layer, the shift would be −0.08 ± 0.07 V. The check against measurements didn't settle which zero is better.\nFormal ionic charges on the same atoms, with no electronic screening, would give −0.77 ± 0.35 V from the blank.\nNo measured shift was compared for Eu.\nNo measured shift was compared for Pa.\nEu: effective coordination number 5.5, with Eu–O bonds of 2.32 Å. Of its oxygens, 41% also bind Si and 46% Hf. Its depths have a standard deviation of 2.2 Å.\nPa: effective coordination number 5.4, with Pa–O bonds of 2.18 Å. Of its oxygens, 30% also bind Si and 56% Hf. Its depths have a standard deviation of 2.0 Å.\nAgainst the stack with no layer, Si–O–Si bridges change by −2.2 ± 0.2 a cell, and oxygens on just one Si by +4.6 ± 0.4. Against the blank, whose HfO₂ itself opens about two bridges, they change by −0.2 ± 0.2 and +0.5 ± 0.4.\nThickness added to the stack with no layer: +3.17 ± 0.02 Å. The melt was held 3.17 Å taller, by an assumed 43.6 Å³ for each added cation with its oxygen, so this thickness mostly repeats an input.\nGap of the whole slab: 4.25 ± 0.06 eV, against 5.09 in the blank. It is r²SCAN's mean of 2.71 eV, plus the 1.54 eV that HSE06 adds in 4 of the cells.\nIn r²SCAN the highest filled state lies 89% on O, 6% on Pa, with 31% in the two unmelted outer layers. In r²SCAN the lowest empty state lies 97% on Pa, with 0% in the two unmelted outer layers. A state's shares are of its weight inside VASP's PAW spheres, and another division would give other shares.\nEnergy to take in a cation from Eu₂O₃ (space group 206, relaxed in r²SCAN in VASP) and Pa₂O₅ (space group 15, relaxed in r²SCAN in VASP): +0.06 ± 0.03 eV. It includes what the fast quench leaves in the glass.\nThe learned potential is poor for open 4f shells, so it melted Y in place of Eu, and only the DFT relaxation tells the two apart. The undoped ones are our DFT code's.\nr²SCAN's root mean square force on the melted atoms was 0.38 eV/Å before it relaxed them. The largest force left in a cell has a median of 0.18 eV/Å, and is at most 1.63.", "run_times": ["melt and quench of 2 cells with the learned potential PET-MAD, 64 runs (170 atoms): 2,748 to 5,863 s each on 4 vCPUs (AMD EPYC, Intel Xeon).", "r²SCAN relaxation in VASP, 128 runs (170 atoms): 1,240 to 6,112 s each on 16 vCPUs (AMD EPYC, Intel Xeon).", "HSE06 single point in VASP, 4 runs (170 atoms): 1,778 to 3,280 s each on 16 vCPUs (AMD EPYC)."]}